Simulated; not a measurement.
{"formula": "HgZn3S4", "space_group": "Pmn2_1", "property": "phonon spectrum", "method": {"name": "harmonic phonons by finite displacements in r²SCAN", "program": "The DFT code for the forces and phonopy 4.13 for the interpolation, with our own scripts for the force constants and sums", "known_error": "In our tests of r²SCAN on insulators without moments, the highest optical frequency at Γ, without any longitudinal shift, was typically 1.3% from the measured one (91 crystals) and the entropy at 298 K 1.2% (62), with nine in ten within about 6 and 4%, but one soft polar mode was 30% too low."}, "notes": ["The force constants are from frozen waves at 8 distinct wavevectors, on a superlattice that is at least 12 Å across.", "The LO–TO splitting is from Born charges and ε∞ found by perturbation theory with r²SCAN.", "The optical frequencies at Γ are without the shift of the longitudinal modes.", "The sums over the modes are given whether or not the crystal survives to each temperature, and leave out anharmonicity and thermal expansion.", "An instability between the calculated wavevectors could be missed, as could a weak one to a uniform strain.", "The Debye temperature is that of a Debye spectrum with the same mean frequency, and can lie far from the usual one, which rests on the sound waves.", "The dispersion's lines are in the reciprocal axes of the conventional cell, and run from Γ up to the wave that doubles the primitive cell. A point with * is interpolated, which is least sure for the lowest branches, and can make a real mode imaginary. At ζ = 0 the longitudinal modes have their shift for that direction.", "Wavevectors q are in the reciprocal axes of the conventional cell.", "The values leave out spin–orbit coupling.", "The remaining notes are on the crystal's structure and ground state.", "The gap in r²SCAN is typically 20 to 30% too narrow, by our tests."], "values": {"has_imaginary_modes": false, "highest_frequency_cm-1": 340, "optical_frequencies_at_gamma_cm-1": [38, 40, 48, 55, 64, 64, 67, 81, 90, 93, 94, 102, 107, 110, 144, 152, 163, 167, 172, 176, 182, 242, 245, 246, 246, 252, 259, 273, 275, 284, 286, 290, 294, 295, 298, 299, 307, 310, 316, 318, 320, 322, 327, 331, 333], "highest_longitudinal_frequency_at_gamma_cm-1": 340, "frequencies_at_zone_boundary_cm-1": {"q = (0, 1/2, 0)": [33, 37, 38, 41, 43, 48, 59, 67, 68, 73, 85, 88, 92, 95, 106, 107, 112, 120, 154, 164, 173, 174, 174, 178, 244, 246, 249, 255, 255, 266, 277, 279, 281, 285, 288, 296, 296, 297, 305, 307, 314, 315, 318, 323, 328, 328, 329, 337], "q = (0, 0, 1/2)": [36, 36, 37, 37, 44, 44, 64, 64, 69, 69, 83, 83, 92, 92, 100, 100, 127, 127, 167, 167, 174, 174, 182, 182, 246, 246, 249, 249, 260, 260, 276, 276, 289, 289, 292, 292, 300, 300, 307, 307, 314, 314, 317, 317, 324, 324, 331, 331], "q = (1/2, 0, 0)": [38, 38, 39, 39, 51, 51, 69, 69, 73, 73, 96, 96, 102, 102, 104, 104, 108, 108, 158, 158, 164, 164, 175, 175, 249, 249, 252, 252, 266, 266, 277, 277, 288, 288, 293, 293, 305, 305, 306, 306, 317, 317, 321, 321, 326, 326, 330, 330], "q = (0, 1/2, 1/2)": [38, 38, 43, 43, 45, 45, 73, 73, 83, 83, 85, 85, 86, 86, 88, 88, 141, 141, 154, 154, 174, 174, 184, 184, 249, 249, 256, 256, 266, 266, 277, 277, 290, 290, 290, 290, 297, 297, 300, 300, 311, 311, 320, 320, 324, 324, 330, 330], "q = (1/2, 0, 1/2)": [41, 41, 42, 42, 48, 48, 76, 76, 80, 80, 85, 85, 99, 99, 102, 102, 132, 132, 149, 149, 173, 173, 180, 180, 251, 251, 255, 255, 265, 265, 282, 282, 282, 282, 296, 296, 299, 299, 309, 309, 316, 316, 317, 317, 325, 325, 327, 327], "q = (1/2, 1/2, 0)": [42, 42, 44, 44, 47, 47, 74, 74, 78, 78, 89, 89, 101, 101, 105, 105, 128, 128, 143, 143, 168, 168, 174, 174, 253, 253, 253, 253, 265, 265, 274, 274, 284, 284, 294, 294, 300, 300, 306, 306, 318, 318, 320, 320, 325, 325, 331, 331], "q = (1/2, 1/2, 1/2)": [43, 43, 44, 44, 46, 46, 83, 83, 85, 85, 87, 87, 90, 90, 93, 93, 154, 154, 157, 157, 159, 159, 176, 176, 253, 253, 254, 254, 271, 271, 279, 279, 290, 290, 292, 292, 298, 298, 303, 303, 310, 310, 320, 320, 325, 325, 327, 327]}, "dispersion_cm-1": {"(ζ, 0, 0)": {"ζ = 0": [0, 0, 0, 38, 40, 48, 56, 64, 64, 67, 81, 90, 93, 94, 102, 107, 110, 144, 152, 163, 168, 172, 176, 182, 242, 245, 246, 252, 259, 273, 273, 275, 286, 290, 294, 295, 296, 299, 307, 310, 316, 318, 318, 320, 326, 327, 331, 333], "ζ = 1/4*": [22, 23, 41, 43, 44, 47, 64, 66, 68, 77, 82, 84, 96, 99, 102, 106, 110, 132, 155, 162, 165, 169, 175, 179, 246, 247, 251, 252, 257, 271, 276, 278, 284, 289, 291, 297, 298, 301, 309, 311, 314, 316, 318, 322, 326, 326, 330, 333], "ζ = 1/2": [38, 38, 39, 39, 51, 51, 69, 69, 73, 73, 96, 96, 102, 102, 104, 104, 108, 108, 158, 158, 164, 164, 175, 175, 249, 249, 252, 252, 266, 266, 277, 277, 288, 288, 293, 293, 305, 305, 306, 306, 317, 317, 321, 321, 326, 326, 330, 330]}, "(0, ζ, 0)": {"ζ = 0": [0, 0, 0, 38, 40, 48, 55, 64, 66, 67, 81, 90, 93, 94, 102, 107, 110, 144, 152, 163, 167, 172, 176, 182, 242, 245, 246, 252, 259, 273, 275, 277, 284, 290, 294, 295, 297, 299, 307, 309, 310, 316, 318, 320, 322, 331, 331, 340], "ζ = 1/4*": [24, 25, 38, 43, 46, 48, 56, 65, 68, 71, 82, 88, 91, 93, 95, 107, 108, 146, 149, 160, 171, 173, 176, 179, 243, 246, 246, 256, 258, 269, 274, 278, 281, 287, 291, 296, 296, 297, 308, 311, 313, 313, 317, 320, 327, 330, 331, 339], "ζ = 1/2": [33, 37, 38, 41, 43, 48, 59, 67, 68, 73, 85, 88, 92, 95, 106, 107, 112, 120, 154, 164, 173, 174, 174, 178, 244, 246, 249, 255, 255, 266, 277, 279, 281, 285, 288, 296, 296, 297, 305, 307, 314, 315, 318, 323, 328, 328, 329, 337]}, "(0, 0, ζ)": {"ζ = 0": [0, 0, 0, 38, 40, 48, 55, 64, 66, 67, 81, 90, 93, 94, 102, 107, 110, 144, 152, 163, 167, 172, 176, 182, 242, 246, 246, 251, 259, 273, 274, 284, 286, 287, 290, 294, 297, 299, 305, 307, 310, 316, 320, 322, 327, 330, 333, 335], "ζ = 1/4*": [25, 25, 38, 39, 43, 50, 57, 64, 68, 77, 79, 83, 89, 94, 99, 102, 102, 154, 155, 165, 170, 174, 180, 181, 244, 246, 247, 251, 259, 268, 273, 281, 287, 289, 293, 293, 294, 303, 306, 308, 310, 316, 318, 320, 325, 328, 332, 334], "ζ = 1/2": [36, 36, 37, 37, 44, 44, 64, 64, 69, 69, 83, 83, 92, 92, 100, 100, 127, 127, 167, 167, 174, 174, 182, 182, 246, 246, 249, 249, 260, 260, 276, 276, 289, 289, 292, 292, 300, 300, 307, 307, 314, 314, 317, 317, 324, 324, 331, 331]}}, "density_of_states": {"bin_width_cm-1": 20, "percent_of_modes": [0, 4, 9, 7, 12, 4, 2, 4, 9, 1, 0, 0, 9, 7, 12, 12, 10]}, "mean_frequency_cm-1": 196, "mean_frequency_by_element_cm-1": {"Hg": 61, "Zn": 147, "S": 266}, "debye_temperature_of_the_mean_frequency_K": 376, "widest_gap_cm-1": 58, "branch_groups": [{"branches": 24, "range_cm-1": [0, 184], "kinetic_energy_percent": {"Zn": 62, "Hg": 24, "S": 14}}, {"branches": 24, "range_cm-1": [242, 340], "kinetic_energy_percent": {"S": 86, "Zn": 13}}], "zero_point_energy_meV_per_atom": 36.4, "vibrational_free_energy_meV_per_atom": {"50 K": 36, "100 K": 31, "200 K": 12, "298 K": -17, "600 K": -148, "1000 K": -380}, "vibrational_entropy_J_per_K_mol_atoms": {"50 K": 4.8, "100 K": 11.9, "200 K": 24.0, "298 K": 32.7, "600 K": 49.3, "1000 K": 61.9}, "isochoric_heat_capacity_J_per_K_mol_atoms": {"50 K": 7.2, "100 K": 13.8, "200 K": 20.6, "298 K": 22.8, "600 K": 24.4, "1000 K": 24.7}, "isochoric_specific_heat_at_298_K_J_per_g_K": 0.347, "mean_on_site_force_constant_N_per_m": {"Hg": 75, "Zn": 107, "S": 144}, "rms_displacement_along_one_axis_at_298_K_Å": {"Hg": 0.136, "Zn": 0.109, "S": 0.098}, "rms_displacement_along_one_axis_at_0_K_Å": {"Hg": 0.043, "Zn": 0.048, "S": 0.05}, "rms_displacement_by_axis_at_298_K_Å": {"Hg": {"a": 0.135, "b": 0.138, "c": 0.135}, "Zn": {"a": 0.109, "b": 0.109, "c": 0.109}, "S": {"a": 0.098, "b": 0.099, "c": 0.097}}}, "structure": {"cell": {"a": 7.788, "b": 6.739, "c": 6.4}, "sites": [["Hg", "2a", 0, 0.1646, 0], ["Zn", "2a", 0, 0.8254, 0.495], ["Zn", "4b", 0.2494, 0.3358, 0.4933], ["S", "2a", 0, 0.1605, 0.3981], ["S", "2a", 0, 0.8086, 0.86], ["S", "4b", 0.2352, 0.657, 0.3584]], "relaxed_in": "r²SCAN", "starting_structure": "a calculated one from the Alexandria database"}, "ground_state": {"method": "r²SCAN", "program": "dft", "energy_above_hull_meV_per_atom": 16, "magnetic_order": "none"}, "notes_on_the_results": {"notes": ["The zone's boundary is listed only where a wave doubles the cell. The softest mode there has 74% of its kinetic energy on Hg, 14% on Zn and 12% on S, and moves the atoms mostly along a. Hg moves furthest."]}, "run_times": {"this_property": ["r²SCAN single point (16 atoms, 96 k-points): 44 s on 4 vCPUs (AMD EPYC).", "r²SCAN single point, 123 runs: from 14 s (16 atoms, 96 k-points) to 60 s (32 atoms, 48 k-points) on 16 vCPUs (AMD EPYC), summing to 67 min.", "r²SCAN DFPT permittivity and Born charges with their ground state (16 atoms, 48 k-points, further k-points of its own for the field's response): 68 s on 16 vCPUs (AMD EPYC).", "phonopy, phonon spectrum and thermal properties from given force constants (16 atoms): 4 s on 4 vCPUs (Intel Xeon).", "phonopy, phonon density of states from given force constants (16 atoms): 1 s on 4 vCPUs (Intel Xeon).", "phonopy, phonon dispersion from given force constants (16 atoms): 2 s on 4 vCPUs (Intel Xeon).", "Together these used 18 vCPU-hours."]}}